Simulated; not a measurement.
{"formula": "Zn", "space_group": "P6_3/mmc", "property": "sound speeds, the Debye temperature, and rough estimates of the thermal conductivity", "method": {"name": "Christoffel's equation for sound, starting from the crystal as relaxed in LAK", "program": "VASP 6.6.1", "run_in": "LAK", "by_quantity": ["Debye temperature, longitudinal speed of sound, transverse speed of sound: LAK, from the elastic constants"], "in_general": "The elastic constants, from strained cells in the ground state's own method, give the speeds and the Debye temperature. Cahill's model gives the conductivity of a glass, and Slack's formula a rough one for the crystal, with no scattering calculated and the anharmonicity guessed from Poisson's ratio. In our test on 51 measured crystals, with r²SCAN's elastic constants, Slack's was typically off by a factor of 2.6, either way. The ground state's own program gives the stresses. Our own scripts fit the elastic constants to them, and apply the published formulas."}, "values": {"longitudinal_sound_speed_of_a_polycrystal_in_km/s": 4.36, "shear_sound_speed_of_a_polycrystal_in_km/s": 2.49, "Debye_mean_of_the_sound_speeds_in_km/s": 2.71, "highest_sound_speed_in_any_direction_in_km/s": 4.95, "lowest_sound_speed_in_any_direction_in_km/s": 2.01, "acoustic_impedance_of_a_polycrystal_in_MRayl": 31.1, "Debye_temperature_from_the_elastic_constants_in_K": 325, "least_lattice_thermal_conductivity_at_300_K_by_Cahill's_model_in_W/(m_K)": 0.78, "lattice_thermal_conductivity_at_300_K_by_Slack's_formula_in_W/(m_K)": null}, "structure": {"cell": {"a": 2.669, "c": 4.946}, "sites": [["Zn", "2c", "1/3", "2/3", 0.25]], "relaxed_in": "LAK", "starting_structure": "a measured one from the Crystallography Open Database"}, "notes_on_the_results": {"notes": ["Sound, from the elastic constants by VASP's LAK: in a polycrystal 4.36 km/s lengthwise and 2.49 in shear, from a bulk modulus of 76.8 GPa, a shear modulus of 44.1 GPa and a density of 7.12 g/cm³. Its acoustic impedance is 31.1 MRayl.", "The three waves' speeds in km/s are 4.95, 3.15 and 2.37 along a; 3.36, 2.37 and 2.37 along c. Over all directions they range from 2.01 to 4.95.", "Debye temperature: 325 K, from a mean speed of 2.71 km/s, which is over the single crystal's directions and weights the slowest waves most.", "Cahill's model gives 0.78 W/(m K) at 300 K for the conductivity that its lattice would have as a glass, which is roughly the least that it could have.", "In LAK it is a metal, whose electrons carry and scatter heat, so Slack's estimate is left out."]}, "run_times": {"this_calculation": ["The learned potential PET-OMat, finite-difference Hessian to precondition DFT's relaxation, 4 runs (2 atoms): 1 to 11 s each on 4 vCPUs (AMD EPYC), summing to 22 s.", "VASP, LAK relaxation in a fixed cell for the elastic constants, 2 runs (2 atoms, 15,300 k-points, 1 step): 73 to 86 s each on 16 vCPUs.", "VASP, LAK relaxation in a fixed cell for the elastic constants, 2 runs (2 atoms, 15,300 k-points): 18 min (8 steps) and 32 min (10 steps) on 32 vCPUs (AMD EPYC).", "Together these used 27 vCPU-hours."]}}